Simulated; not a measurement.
{"formula": "LaVO4", "space_group": "I4_1/amd", "property": "pair of antisites", "of": {"defect": "La and V on each other's sites", "ends_as": "another defect, in which an exchanged atom lies far from the site that it was given", "charge": 0}, "method": {"name": "r²SCAN supercell, relaxed in a fixed cell", "program": "dft", "known_error": "It wasn't checked against measurement; in seven tests a larger cell changed it by up to 0.34 eV, and may change it by more where the two atoms aren't neighbours or leave their sites."}, "notes": ["Two nearby atoms of unlike elements, from among La and V, were exchanged in a supercell of 72 atoms that repeats every 10.6 Å, and all atoms were relaxed in the fixed cell.", "Only the neutral defect was calculated, though in a crystal with a gap a charged one may cost less.", "The remaining notes are on the crystal's structure and ground state.", "In our tests on thirteen oxides of pentavalent V, the gap in r²SCAN was from 13% narrower than the measured one to 30% wider, and more often wider."], "caution": "Some of these results are doubtful; see the notes after them.", "structure": {"origin_choice": 2, "cell": {"a": 7.468, "c": 6.542}, "sites": [["La", "4a", 0, 0.75, 0.125], ["V", "4b", 0, 0.25, 0.375], ["O", "16h", 0, 0.0731, 0.2087]], "relaxed_in": "r²SCAN", "starting_structure": "a calculated one from the Materials Project"}, "values": {"energy_to_exchange_two_nearby_atoms_eV": 5.92}, "ground_state": {"method": "r²SCAN", "program": "dft", "energy_above_hull_meV_per_atom": 0, "magnetic_order": "none"}, "notes_on_the_results": {"notes": ["The pair is La–V (3.27 Å), whose exchange takes 5.92 eV.", "The exchanged V ends 1.1 Å from the site that it was given, so the energy is that of what the swap turns into, and not of a plain pair of antisites. The distances that shorten by 0.4 Å or more, to under 3.6 Å, are 1 O–V from 2.55 to 1.59 Å, 1 O–V from 2.55 to 1.75 Å, 2 O–V from 2.47 to 1.87 Å, 1 O–V from 2.55 to 2.07 Å, 2 La–V from 4.08 to 3.54 Å, 2 V–V from 4.08 to 3.50 Å and 17 more, which may include new bonds. Besides, 1 V and 2 O move by 0.8 to 2.0 Å.", "The crystal's gap in r²SCAN is 3.45 eV, and the swap leaves 2.0 electrons in it, about 0.3 eV above the valence band, and 2.0 empty states in it, about 2.8 eV above the valence band. Further filled levels lie up to about 0.3 eV above the valence band.", "A learned potential (PET-OMat) gave DFT its first guess. It also pushed the atoms around this pair to look for other minima, and the lowest that it reached in that way led DFT to the same energy as another starting structure."]}, "run_times": {"this_property": ["The learned potential PET-OMat, relaxations of a supercell with an antisite pair (72 atoms, 1 defect position): 2.2 min on 16 vCPUs (AMD EPYC).", "r²SCAN relaxation in a fixed cell, 3 runs (72 atoms, 9 k-points): from 2.1 min (5 steps) to 15 min (9 steps) on 16 vCPUs, summing to 25 min.", "r²SCAN single point, 5 runs (72 atoms): from 41 s (16 k-points) to 2.9 min (9 k-points, spin-polarised) on 16 vCPUs (AMD EPYC), summing to 9.1 min.", "r²SCAN single point, 2 runs (12 atoms): 11 s (96 k-points) and 17 s (54 k-points) on 4 vCPUs (Intel Xeon).", "Together these used 9.8 vCPU-hours.", "Its runs, timed or not, include those on the perfect crystal."]}}